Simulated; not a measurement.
{"step": "Hacac* → acac* + H*", "abbreviations": {"Hacac": "acetylacetone (enol), C5H8O2", "acac": "acetylacetonate, C5H7O2"}, "face": "CoSi(100)", "about": "Part of a network of reactions for the thermal atomic layer deposition of CoSi on itself. The slab was cut from the crystal at rev-vdW-DF2's lattice (a = 4.419 Å), and is 7.5 Å thick, with its lowest 50% of atoms held and Co and Si outermost. In rev-vdW-DF2 it had the lowest surface energy, by only 1 to 3%, of 29 endings of 6 low-index faces that aren't polar, each in its smallest cell, at chemical potentials midway between those of the film's equilibria with its two neighbouring solids. In rev-vdW-DF2's tests of this slab with Cl, CO and an adatom, a finer k-mesh than the energies' moved an energy of adsorption by up to 0.008 eV (0.5%), a wider cell (where the site was the same) by 0.005 eV (0.3%), and more held layers by 0.01 eV (0.7%), where the percentages are of those energies' mean size. The clean slab has no moment in rev-vdW-DF2, but r²SCAN+rVV10 has a magnetic state that is 20 meV an atom lower, which isn't used.", "method": "Plane-wave PAW DFT in our DFT code. rev-vdW-DF2 made the structures and vibrations, from starts that learned potentials proposed, and r²SCAN+rVV10, optB88-vdW and RPBE are single points on those structures. optB88-vdW is close kin to rev-vdW-DF2, so their agreement shows little, and RPBE has no dispersion, so it binds large fragments too weakly. A star marks what is adsorbed. Each fragment is alone in its cell on a clean face, where a film that grows is crowded and rough. Energies are electronic, with no zero-point energy unless they say so. The slab is Co48Si48, with its lowest 48 atoms held, in a cell of 1.17 nm² by 25 Å, with a dipole correction. Its k-mesh is 2×2 shifted for structures and 3×3 for energies, which are extrapolated from a Gaussian smearing of 0.2 eV. Each energy had a search for lower electronic states. rev-vdW-DF2's also tested for a magnet, and the other methods have spin only where it found one. Wavenumbers are with the slab held still, so by the reduced mass the stretch of a bond to one of its atoms is too low, by up to about half where that atom is much the lighter. Reactants and products are each at their lowest found, and apart, from runs that aren't among those timed here. Free molecules and solids were relaxed in rev-vdW-DF2 too, in cells and meshes of their own, and each method has one cutoff for them and the slab. Atoms count as bonded within 1.22 times the sum of their covalent radii plus 0.1 Å, and hollows of different stacking aren't told apart.", "search": "The learned potential PET-MAD began 18 scans and 40 guesses with the bonds half made, and refined the lowest, which it also tried at 24 other places. Another learned potential climbed from 32 copies of the lowest tops. DFT tried 2 of the lowest paths, and a lower one may exist. Moves between sites and conformers are taken to be faster than the step. One calculator jumped between all these structures, which is the likely cause of any warning on its trajectory's energy.", "known_errors": ["Against 15 barriers of small molecules on Ru, Rh, Ir and NiAl, derived from measurements (three are those of functionals that match molecular beams, one of them RPBE), the mean absolute error was 0.41 eV (46% of the mean size) in rev-vdW-DF2, 0.50 (55%) in r²SCAN+rVV10, 0.35 (39%) in optB88-vdW and 0.16 (18%) in RPBE. On average rev-vdW-DF2 put the 7 from the gas 0.56 eV (77%) too low, the 5 splittings on the surface 0.29 eV (31%) too low and the 3 recombinations 0.28 eV (22%) too high. In rev-vdW-DF2, 29 differences between them of over 0.2 eV (0.87 on average) were 58% off, and 86% had the right sign. So rev-vdW-DF2 missed our pass mark (0.2 eV and 25%, with differences under 50% off and 85% right in sign). RPBE met it. Trends between faces are barely tested. No measured case had a halogen, a precursor or a large ligand, or was on Mo or a silicide.", "A random 162 steps were searched again on PET-MAD alone, about three times as hard and from another seed. In rev-vdW-DF2 its top was over 0.1 eV lower (about 14% of a typical barrier) in 24, and that much higher in 11. Only 10 of the lower ones were converged saddles that lead to the products, and those were at most 0.5 eV lower.", "As a test of the program alone, VASP made r²SCAN+rVV10 single points on the same structures for 1099 steps of smaller fragments without spin. Its barriers differed from our DFT code's by a mean 0.004 eV (0.6% of their mean size), and by at most 0.03."], "outcome": "The top is a saddle that was converged on DFT's forces, with a negative curvature along its mode. DFT relaxations from its two sides gave the structures before and after it. Those could stop at 0.05 eV/Å, so either may be a shelf and no true minimum.", "top_above_the_reactants_eV": {"rev-vdW-DF2": 0.64, "r²SCAN+rVV10": 0.69, "optB88-vdW": 0.66, "RPBE": 0.63, "range": "0.06 eV, 9% of their mean size (0.05 eV without RPBE)"}, "top_above_the_free_molecule_eV": {"rev-vdW-DF2": -0.99, "r²SCAN+rVV10": -1.17, "optB88-vdW": -1.0, "RPBE": 0.53, "range": "1.70 eV, 184% of their mean size (0.18 eV without RPBE)", "signs": "differ, but only by RPBE's"}, "reaction_energy_eV": {"rev-vdW-DF2": -0.29, "r²SCAN+rVV10": -0.4, "optB88-vdW": -0.3, "RPBE": -0.19, "range": "0.21 eV, 71% of their mean size (0.11 eV without RPBE)", "signs": "agree"}, "rates": {"about": "By transition-state theory, at kT/h over the highest in free energy of the top and the two sides, with no tunnelling, diffusion or count of equivalent paths. Where two fragments meet, a constant is per site, and is to be multiplied by both coverages. The adsorbate's atoms vibrate harmonically on a rigid slab, with imaginary modes and those under 50 cm⁻¹ raised to that, which understates the entropy of what is loosely bound.", "°C": [200, 300, 400], "forward": {"rev-vdW-DF2_zero_point_change_to_the_top_eV": -0.19, "rev-vdW-DF2_prefactor_over_the_top_at_300_°C_per_s": "1.1e+13", "log10_rate_constant_per_s": {"rev-vdW-DF2": [8.1, 9.0, 9.7], "r²SCAN+rVV10": [7.6, 8.7, 9.4], "optB88-vdW": [8.0, 8.9, 9.6], "RPBE": [8.2, 9.1, 9.8], "range": [0.6, 0.4, 0.4], "range_without_RPBE": [0.5, 0.3, 0.3]}}, "backward": {"rev-vdW-DF2_zero_point_change_to_the_top_eV": -0.05, "rev-vdW-DF2_prefactor_over_the_top_at_300_°C_per_s": "1.3e+13", "log10_rate_constant_per_s": {"rev-vdW-DF2": [3.7, 5.4, 6.6], "r²SCAN+rVV10": [2.1, 4.1, 5.5], "optB88-vdW": [3.4, 5.2, 6.4], "RPBE": [4.8, 6.3, 7.4], "range": [2.7, 2.2, 1.9], "range_without_RPBE": [1.6, 1.3, 1.1]}}, "from_the_gas": {"about": "Of an ideal gas that is trapped at every collision, and then either leaves or takes this step, on 15 sites a nm².", "collisions_per_site_and_s_at_10_Pa": [8100.0, 7300.0, 6800.0], "log10_chance_per_collision": {"rev-vdW-DF2": [0.0, 0.0, 0.0], "r²SCAN+rVV10": [0.0, 0.0, 0.0], "optB88-vdW": [0.0, 0.0, 0.0], "RPBE": [-10.5, -9.7, -9.0], "range": [10.5, 9.7, 9.0], "range_without_RPBE": [0.0, 0.0, 0.0]}}}, "in_rev-vdW-DF2": {"apart": {"Hacac*": "C to 1 Co (×2); O to 1 Si", "acac*": "O to 1 Si (×2); C to 1 Co (×2)", "H*": "H to 1 Co and 1 Si"}, "along_the_path": {"before": {"eV_against_the_top_on_the_structures_mesh": -0.4, "parting_O14–H15_Å": 0.99, "bonded": "C to 1 Co (×2); O to 1 Si"}, "top": {"eV_against_the_top_on_the_structures_mesh": 0.0, "parting_O14–H15_Å": 1.39, "bonded": "C to 1 Co (×2); O to 1 Si; H to 1 Co"}, "after": {"eV_against_the_top_on_the_structures_mesh": -0.16, "parting_O14–H15_Å": 2.2, "bonded": "C to 1 Co (×2); O to 1 Si; H to 1 Co"}}, "at_the_top": {"bonds_to_the_slab_Å": {"C5–Co(s)": [2.1], "O6–Si(s)": [1.71], "C7–Co(s)": [2.09], "H15–Co(s)": [1.71]}, "own_bonds_Å": {"C1–C5": 1.5, "C5–O6": 1.41, "C5–C7": 1.44, "C7–C9": 1.44, "C9–C10": 1.5, "C9–O14": 1.28}, "bader_charge_e": -0.94, "bader_charges_e": {"C1": 0.04, "C5": 0.38, "O6": -1.29, "C7": -0.13, "C9": 0.77, "C10": 0.01, "O14": -1.05}, "work_function_eV": {"clean": 4.79, "with_it": 4.51}, "d_band_centre_of_the_bonded_atoms_when_clean_eV": -1.05, "largest_move_of_a_slab_atom_Å": 0.18, "wavenumbers_cm-1": "963i 74 94 110 122 163 199 210 225 257 314 341 383 449 528 544 560 614 641 764 857 869 915 966 991 994 1004 1094 1274 1287 1340 1351 1375 1393 1416 1418 1432 1485 2913 2926 2960 2991 3046 3049 3057", "structure_Å": "C1 0.00 0.00 2.68; H2 -0.65 0.88 2.74; H3 -0.57 -0.81 2.20; H4 0.25 -0.33 3.70; C5 1.28 0.24 1.93; O6 1.99 -0.96 1.77; C7 2.11 1.41 2.03; H8 3.18 1.21 1.94; C9 1.84 2.73 2.53; C10 0.57 3.18 3.18; H11 0.66 4.23 3.45; H12 -0.30 3.06 2.51; H13 0.37 2.58 4.08; O14 2.78 3.60 2.49; H15 3.51 3.65 1.30; Co(s) 1.34 1.25 0.09; Si(s) 2.43 -1.04 0.11; Co(s) 4.45 4.24 0.01"}}, "notes": ["No barrier was sought between the gas and its adsorbed state."], "run_times": ["a search for a fragment's poses with the learned potential PET-MAD (111 atoms): 1,249 s on 16 vCPUs (AMD EPYC).", "a search for a step's saddles with the learned potential PET-MAD (111 atoms): 1,775 s on 16 vCPUs (AMD EPYC).", "rev-vdW-DF2 search for a saddle and its ends in our DFT code, with the learned potential PET-MAD choosing the steps (111 atoms): 861 s on 16 vCPUs (AMD EPYC).", "rev-vdW-DF2 relaxation of a slab in our DFT code (96 atoms): 26 s on 16 vCPUs (AMD EPYC).", "rev-vdW-DF2 single point on a slab in our DFT code, with a search for lower electronic states, 3 runs (96 to 111 atoms): 18 to 828 s each on 16 vCPUs (AMD EPYC).", "r²SCAN+rVV10 single point on a slab in our DFT code, with a search for lower electronic states, 2 runs (96 to 111 atoms): 173 to 255 s each on 16 vCPUs (AMD EPYC).", "optB88-vdW single point on a slab in our DFT code, with a search for lower electronic states, 2 runs (96 to 111 atoms): 42 to 88 s each on 16 vCPUs (AMD EPYC).", "RPBE single point on a slab in our DFT code, with a search for lower electronic states, 2 runs (96 to 111 atoms): 36 to 44 s each on 16 vCPUs (AMD EPYC).", "searches for saddles and their ends with a learned potential, and not DFT (111 atoms): 10 s on one shared H100.", "rev-vdW-DF2 force constants of an adsorbate by finite differences in our DFT code, 3 runs (111 atoms): 840 to 1,067 s each on 16 vCPUs (AMD EPYC)."]}